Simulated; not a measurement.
{"formula": "Ba3Al2Ge4", "space_group": "C2/m", "property": "barrier to an atom's migration", "of": {"atom": "Ge", "mechanism": "interstitial", "path": "the easiest that leads in all three directions"}, "method": {"name": "r²SCAN in a supercell, on paths from nudged elastic bands in the learned potential PET-MAD", "program": "The DFT code, with UPET 0.3.1 and ASE 3.30 for the paths", "known_error": ""}, "notes": ["The barrier is the least energy, above the lowest form of one isolated interstitial, at which the hops that were found join into one network in three directions. The energy to make the interstitial, its binding to other defects, and zero-point motion are left out.", "The potential's own figures, the hops' lengths and the size corrections come from structures that the learned potential PET-MAD relaxed and DFT didn't. The potential was trained on r²SCAN.", "Each energy has its own size correction, for the strain between the defect and its periodic copies, which the potential finds in a cell of 315 atoms.", "An element's sites are numbered in the order in which the structure lists them.", "The search follows a limited number of forms and hops, and can miss a lower path.", "Fixed settings of the search for hops, unless a run says otherwise: BFGS relaxes the defect's forms to 0.015 eV/Å or for 150 steps, whichever comes first. Each hop is first relaxed halfway along, in up to 5 of the roomiest ways past the atoms in between. Only hops that may bear on a barrier, and a few more, get a band, by one of those ways. Another way gets one only if its middle lies below that band's top, so a lower way can be missed. A band starts with 5 to 9 images between its ends, and has springs of 1 eV/Å² and the improved tangent. FIRE moves it to 0.3 eV/Å or for 25 steps, and then, with its top image climbing and looser limits for the others, to 0.04 eV/Å or for 80 steps. A band that passes a resting place is split there. A top image that hasn't settled is then moved on its own, by BFGS. A hop is given up if its ends relax to other places, if over 0.12 eV/Å is left on its top image, or if an atom jumps over 2.2 Å between images. In a larger cell BFGS relaxes each form and saddle to 0.01 eV/Å or for 110 steps, with a saddle kept from moving along its unstable mode, or along its band if none is found. It counts as lost there if its fastest atom's distance to one of its 4 nearest neighbours changes by over 0.3 Å. Any band still running 120 minutes into the search is stopped, and so is any relaxation at 180 minutes.", "Fixed settings of the denser bands in PET-MAD: up to 12 hops that still have no saddle, and may decide the easiest path or the barrier that was asked for, get such bands from two starts, and keep the lower. Those have 7 to 35 images between their ends, whatever number the run has set, and springs of 5 eV/Å². FIRE moves them whole for up to 250 steps, and only then do their top images climb, by BFGS. They are given up 220 minutes into the search, and in this potential the search's other two limits on time are 180 minutes longer than usual.", "Fixed settings of DFT's correction of a hop: it takes up to 10 quasi-Newton steps, which start from the potential's force constants and move no atom over 0.2 Å. They end once the next is predicted to change the energy by under 0.02 eV, or 0.06 after the last that is allowed, and that change is added. A saddle whose first forces reach 0.15 eV/Å (rms) is also tested by a step off it, if any step is left."], "caution": "Some of these results are doubtful; see the notes after them.", "structure": {"cell": {"a": 13.232, "b": 4.319, "c": 9.067, "beta": 109.56}, "sites": [["Ba", "2a", 0, 0, 0], ["Ba", "4i", 0.3984, 0, 0.3198], ["Al", "4i", 0.2932, 0, 0.6532], ["Ge", "4i", 0.12, 0, 0.3953], ["Ge", "4i", 0.2849, 0, 0.9447]], "relaxed_in": "r²SCAN", "starting_structure": "a calculated one from the Alexandria database"}, "values": {"barrier_in_all_three_directions_eV": 1.09, "hops_calculated_in_DFT": [{"between": "form F and form G", "atoms_move_by_Å": [1.07, 0.91], "saddle_above_the_lowest_form_eV": 1.06}, {"between": "form E and form G", "atoms_move_by_Å": [2.09, 1.48], "saddle_above_the_lowest_form_eV": 1.09}], "energy_above_the_lowest_form_eV": {"form A": 0.0, "form B": 0.09}, "neighbours_of_the_atom_that_moves_farthest": {"at_the_limiting_saddle": "1 Ge at 2.30 Å and 4 Ba at 2.83 to 3.29 Å", "nearest_other_atom_there": "Ge at 3.07 Å"}, "size_correction_in_the_barrier_eV": -0.08, "by_the_learned_potential_alone": {"barrier_in_all_three_directions_eV": 0.97, "energies_along_the_limiting_hop_without_size_correction_eV": [0.52, 0.76, 0.79, 0.83, 0.89, 1.04, 0.82], "limiting_hop_bows_by_Å": 0.8}}, "ground_state": {"method": "r²SCAN", "program": "dft", "energy_above_hull_meV_per_atom": 0, "magnetic_order": "none"}, "notes_on_the_results": {"notes": ["The supercell has 45 atoms and repeats every 9.1 Å, with the crystal's lattice held. The interstitial is neutral, since the crystal comes out as a metal. If the real one has a gap, its interstitial may be charged, and have another barrier.", "As the potential relaxes it, without DFT, the interstitial can rest in several forms. Form A is a pair of Ge atoms 2.44 Å apart, in place of one on a site of Ge2. Form B, which is 0.01 eV higher, is at (0.63, 0.00, 0.19), with 1 Al at 2.41 Å and 3 Ge at 2.50 to 2.85 Å (1 atom of Al has moved 1.1 Å). Form C, which is 0.23 eV higher, is a pair of Ge atoms 2.34 Å apart, in place of one on a site of Ge2. Form D, which is 0.36 eV higher, is at (0.15, 0.00, 0.22), with 3 Ge at 2.42 to 2.80 Å and 2 Al at 2.58 Å. Form E, which is 0.46 eV higher, is a pair of Ge atoms 2.38 Å apart, in place of one on a site of Ge1. Form F, which is 0.60 eV higher, is a pair of Ge atoms 2.42 Å apart, in place of one on a site of Ge1. Form G, which is 0.75 eV higher, is at (0.01, 0.00, 0.61), with 2 Ge at 2.38 to 2.59 Å and 5 Ba at 2.92 to 3.39 Å.", "The path also needs 5 other kinds of hop, with lower saddles, which this calculation left to the potential.", "On the potential's interstitial and saddle, r²SCAN found forces of 0.12 eV/Å (rms). Relaxing them in r²SCAN moved atoms by up to 0.14 Å. That took 1 step for the interstitial and 1 step for the saddle.", "Of 40 candidate hops, the potential has a finished band for 35. The search dropped 4 of the 40 beforehand, for lying over about 5 eV halfway or for sliding to another resting place. With no correction for the cell's size, it has the limiting hop's top at 1.04 eV. The lowest hops that this calculation left to the potential are one from form A to form B, of 0.91 Å, with its top at 0.05 eV; one from form A to form C, of 0.82 Å, at 0.27 eV; one from form C to form C, of 0.78 Å along b, at 0.27 eV. Those with no finished band include one from form B to form E, in which 2 atoms move, by 2.95 and 0.96 Å, whose roughly relaxed middle lies at 1.10 eV.", "The easiest path, which crosses the crystal along b, takes 0.50 eV, by a calculation that rests partly on structures which only the potential relaxed.", "In the supercell the potential has 0.47 eV for the saddle that limits its own easiest path, and on the same structures, with no atom moved, a second potential, PET-OMat, has 0.43 eV.", "The remaining notes are on the crystal's structure and ground state.", "The ground state's bands, in r²SCAN, touch or overlap only slightly, and that functional can close a real gap."]}, "run_times": {"this_property": ["The learned potential PET-MAD, relaxations and nudged elastic bands for an interstitial's hops, then single points of the smaller cell in PET-OMat (46 atoms, at least 35 paths, minima and saddles relaxed again with 316 atoms): 78 min on 16 vCPUs (Intel Xeon).", "The learned potential PET-MAD, finite-difference Hessian to precondition DFT's steps, 4 runs (46 atoms): 23 to 45 s each on 4 vCPUs, summing to 2.2 min.", "r²SCAN single point, 12 runs (46 atoms, 48 k-points): 36 to 82 s each on 16 vCPUs, summing to 11 min.", "Together these used 24 vCPU-hours."]}}